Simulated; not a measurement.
{"subject": "A step of wet etching: the Hf–N bond of HfF₃–NHHf(OH)₃, attacked in water by HF, with 3 further water molecules", "context": "The cluster is a free molecule that stands for one site of the oxidised surface of a nitride of Hf, with no lattice to hold it. A metal starts with at most four neighbours here, fewer than it has in many solids, and so may react far more easily than its film. Its levels include its uptake of water, which is taken to be fast, so they aren't like for like with a nonmetal's. It can take up only the case's own few waters, which it shares with any second metal, so it may still have too few. The etchant is met in dilute HF. Clusters and etchants are crossed systematically, so this needn't be a workable etch, and one step's rate isn't a film's etch rate.", "cluster_smiles": "[OH][Hf]([OH])([OH])[NH:2][Hf:1]([F])([F])[F]", "etchant_smiles": "[FH:3]", "numbered_atoms": "1 is the centre, 2 leaves it, and 3 or an atom like it attacks. Protons on N, O, S and halogens are free to move, so the names are of the starting forms.", "total_charge": 0, "method": {"search": "A learned potential (OrbMol-v2), with a correction for the solvent that we fitted to DFT, searched at random for the complexes, intermediates and saddles, with protons passing directly or by way of the other molecules. It kept only paths on which the named etchant breaks the named bond, though a water may bind the centre too, and which leave the cluster's other bonds whole. So an attack by another of the molecules, on another bond or on a capping group may be faster. It also left out structures with a further bridge to a metal, which can be much lower. Most of that search ran on a quicker network that we taught to copy the potential, which then refined the lowest. A second search tried more of the waters on each metal, and other ways of sharing them and their protons, at the minima and saddles of the likelier paths, and a third did so again at those that then seemed to decide the barrier. DFT converged those that seemed clearly lower, and ωB97M-V chose among them. B3LYP-D4 binds each of a metal's ligands about 10 kJ/mol more weakly than ωB97M-V. That, and its liking for H₃O⁺, were then allowed for in choosing those forms, the paths and the side wells. All structures are closed shells, so no path by way of radicals, or of the solid's own electrons and holes, was searched.", "structures_and_vibrations": "B3LYP-D4 in PySCF, in a C-PCM continuum of water with SMD's radii (but at least 2 Å for metals), then converged the lowest candidates, followed each saddle downhill to both its ends by relaxations in short steps, and gave the vibrations, by differences of its forces. Its basis is def2-SVP on H to F, and def2-TZVP on heavier atoms without the main groups' f functions, with diffuse functions on N, chalcogens and halogens. Every structure, vibration and energy here is from DFT or beyond. ", "energies": "Final energies are single points by PySCF, in the def2-TZVPD basis with density fitting, in SMD's continuum of water at 25 °C, with SMD18's radii for Br and I and at least 2 Å for each metal. Elements past Kr have def2's scalar-relativistic core potentials, and there is no other relativity, no spin–orbit coupling and no counterpoise correction. The second continuum is C-PCM, with 1.2 times the van der Waals radii (1.32 Å for H, and at least 2.4 Å for metals) and no surface tensions. The values in a vacuum are on the same structures. There most ions with two or more negative charges don't bind their last electrons, which only the basis holds in. CCSD(T) is a composite estimate of its basis limit in a vacuum, with ωB97M-V's solvation energy added: Hartree–Fock in quadruple zeta, MP2's correlation extrapolated from triple and quadruple zeta (both by PySCF), and Psi4's DLPNO-CCSD(T) less its local MP2 in triple zeta, with its normal cut-offs, but for a tight one on pairs and looser ones on triples. The bases are jun-cc-pV(n+d)Z for H, B to F and Al to Cl, cc-pwCVnZ for the d block, and aug-cc-pwCVnZ less its highest diffuse shell for the heavier p block, with core potentials from Cu on. The d block's outer cores and the heavier p block's d shells are correlated, and other cores are frozen. On 14 small reactions of ours, the local approximation was 0.014 eV (0.6% of their mean size) from canonical CCSD(T) on average, and at most 0.04 eV (3%), and bound every complex a little too weakly.", "charges_and_bond_orders": "Charges, Wiberg's bond orders (both in intrinsic atomic orbitals) and frontier levels are ωB97M-V's in SMD. Atoms are numbered by their lines in that point's own structure, and angles are in degrees.", "free_energies": "A free energy adds to each method's energy the zero-point and thermal terms of a rigid rotor and harmonic oscillator, with Grimme's free-rotor entropy for soft modes, at 1 mol/L. Each state is the lowest arrangement that was found for it, with no symmetry number or entropy of conformers, so values are for one bond. Changes of conformer and of hydrogen bonds, the moves of protons away from an intermediate's centre or within the reactants' and products' complexes, and a metal's uptake of water are all taken to be fast.", "barriers_and_rates": "The barrier is the largest rise in free energy along the path, from the separate reactants, their complex, or any intermediate that is reached before that rise's top. B3LYP-D4, with estimated thermal terms, judges which minima off the path are so reached. But where such a minimum seemed deep enough to raise the barrier, and its way in lay within about 30 kJ/mol of that top, ωB97M-V at 25 °C settles it for all methods. Every method's barrier is along the path that is lowest by ωB97M-V, which needn't be its own lowest. Rates are Eyring's, with no tunnelling or recrossing. The continuum is that of pure water at 25 °C at every temperature, which is a rough stand-in for a hot or concentrated bath, and its own entropy is counted in the energy. Bringing molecules together costs a gas's entropy here, so a barrier from the separate reactants probably grows too fast with temperature, by roughly 15 kJ/mol in 100 K, and these rates give no reliable activation energy."}, "known_errors": "These calculations missed their check against measurements, in every method. On 31 measured rates of molecules in water, ωB97M-V's barriers are 13 kJ/mol (17%) off on average, which is over a hundredfold in rate. It orders 49 of 53 clearly different pairs of molecules' rates rightly, but its differences are about as far off as the measured ones are large. Against 19 etch rates of Si, Ge and their compounds, each taken as one site's barrier, it's 27 kJ/mol (30%) off, and orders only 16 of 21 clear pairs rightly, so it doesn't predict selectivities. Its 22 activation energies are 30 kJ/mol (51%) too low on average. No molecule tested an oxidation, fluoride's attack on Si, or any bond of Si or Ge but Si–O, and nothing tested HfO₂, ZrO₂, a low-k film or any III–V compound but AlN. For metals, ωB97M-V's barriers are 15 kJ/mol (29%) too low on average for eight exchanges on dissolved Al and Ga. Against nine etch rates of metals' oxides they are 44 (54%) too low, and order only 8 of 14 clear pairs rightly. In our own tests, three new searches in place of the one, with an earlier and less thorough way of following them up, moved 102 barriers by 4 kJ/mol (6%) on average, 13 of them by over 10, and by at most 26. Converging and vibrating the structures again in a triple-zeta basis on every atom moved 21 smaller cases' barriers by 1.2 kJ/mol (1.4%) on average, and by at most 4. The forces leave out the grid's response. Adding it, on a finer grid, moved 34 structures' free energies by 0.3 kJ/mol on average (0.4% of a typical barrier), and by at most 3.", "separate_reactants": {"about": "The zero of every level is the cluster alone at 1 mol/L, and the etchant together with its waters at 1 mol/L, each in the continuum. Its metal has taken up no more water there, so the other levels include any that it then binds.", "cluster": {"centre": "Hf6", "centre's_charge": 1.99, "centre's_neighbours": [{"atoms": "Hf6–N5", "group": "NH(Hf), which leaves", "length_ang": 2.016, "bond_order": 1.01, "charge": -1.08, "hydrogen_bonds_accepted": 0}, {"atoms": "Hf6–F7", "group": "F", "length_ang": 1.961, "bond_order": 0.72, "charge": -0.56, "hydrogen_bonds_accepted": 0, "angle_from_the_leaving_atom": 107}, {"atoms": "Hf6–F8", "group": "F", "length_ang": 1.953, "bond_order": 0.76, "charge": -0.55, "hydrogen_bonds_accepted": 0, "angle_from_the_leaving_atom": 108}, {"atoms": "Hf6–F9", "group": "F", "length_ang": 1.96, "bond_order": 0.73, "charge": -0.56, "hydrogen_bonds_accepted": 0, "angle_from_the_leaving_atom": 108}], "highest_filled_eV": -9.815, "lowest_empty_eV": 0.48, "imaginary_modes_counted_as_real_per_cm": ["20i"]}, "etchant_with_its_waters": {"molecules": "HF + 3 H₂O", "highest_filled_eV": -11.694}}, "mechanism": "binding first: the metal takes a new group, beside its waters or in place of one, and the bond breaks afterwards", "lowest_path_found": [{"point": "the reactants' complex", "molecules": "Hf₂H₁₁NO₆F₃⁺ + F⁻", "free_energy_at_25_C_kJ_per_mol": {"ωB97M-V": -178.2, "PBE0-D3(BJ)": -157.5, "r²SCAN-D4": -174.4, "LC-ωPBE-D3(BJ)": -183.0, "ωB97M-V in C-PCM": -203.3}, "energy_without_thermal_terms_by_ωB97M-V_kJ_per_mol": -259.4, "centre": "Hf6", "centre's_charge": 1.89, "centre's_neighbours": [{"atoms": "Hf6–N5", "group": "NH₂(Hf), which leaves", "length_ang": 2.3, "bond_order": 0.44, "charge": -0.99, "hydrogen_bonds_accepted": 0}, {"atoms": "Hf6–F7", "group": "F", "length_ang": 1.969, "bond_order": 0.72, "charge": -0.56, "hydrogen_bonds_accepted": 0, "angle_from_the_leaving_atom": 94}, {"atoms": "Hf6–F8", "group": "F", "length_ang": 1.988, "bond_order": 0.7, "charge": -0.57, "hydrogen_bonds_accepted": 0, "angle_from_the_leaving_atom": 165}, {"atoms": "Hf6–F9", "group": "F", "length_ang": 1.98, "bond_order": 0.7, "charge": -0.57, "hydrogen_bonds_accepted": 0, "angle_from_the_leaving_atom": 89}, {"atoms": "Hf6–O12", "group": "OH₂", "length_ang": 2.206, "bond_order": 0.42, "charge": -0.74, "hydrogen_bonds_accepted": 0, "angle_from_the_leaving_atom": 86}, {"atoms": "Hf6–O13", "group": "OH₂", "length_ang": 2.22, "bond_order": 0.4, "charge": -0.71, "hydrogen_bonds_accepted": 0, "angle_from_the_leaving_atom": 81}]}, {"point": "saddle 1", "what": "Between the two ends of its descents, Hf6–F10 forms.", "unstable_mode_per_cm": "104i", "that_mode_mostly_changes": ["Hf6–F10"], "free_energy_at_25_C_kJ_per_mol": {"ωB97M-V": -147.6, "PBE0-D3(BJ)": -118.0, "r²SCAN-D4": -139.5, "LC-ωPBE-D3(BJ)": -147.9, "ωB97M-V in C-PCM": -176.4}, "energy_without_thermal_terms_by_ωB97M-V_kJ_per_mol": -229.2, "centre": "Hf6", "centre's_charge": 1.88, "centre's_neighbours": [{"atoms": "Hf6–N5", "group": "NH₂(Hf), which leaves", "length_ang": 2.281, "bond_order": 0.45, "charge": -0.98, "hydrogen_bonds_accepted": 0}, {"atoms": "Hf6–F7", "group": "F", "length_ang": 2.0, "bond_order": 0.64, "charge": -0.59, "hydrogen_bonds_accepted": 1, "angle_from_the_leaving_atom": 84}, {"atoms": "Hf6–F8", "group": "F", "length_ang": 2.007, "bond_order": 0.63, "charge": -0.59, "hydrogen_bonds_accepted": 1, "angle_from_the_leaving_atom": 83}, {"atoms": "Hf6–F9", "group": "F", "length_ang": 1.997, "bond_order": 0.67, "charge": -0.58, "hydrogen_bonds_accepted": 0, "angle_from_the_leaving_atom": 158}, {"atoms": "Hf6–F10", "group": "F", "length_ang": 3.189, "bond_order": 0.07, "charge": -0.69, "hydrogen_bonds_accepted": 2, "angle_from_the_leaving_atom": 89}, {"atoms": "Hf6–O12", "group": "OH", "length_ang": 1.961, "bond_order": 0.95, "charge": -0.83, "hydrogen_bonds_accepted": 0, "angle_from_the_leaving_atom": 99}]}, {"point": "intermediate 1", "what": "an intermediate with the bond whole, and a new group other than water on the metal", "molecules": "Hf₂H₁₁NO₆F₄", "free_energy_at_25_C_kJ_per_mol": {"ωB97M-V": -241.7, "PBE0-D3(BJ)": -206.1, "r²SCAN-D4": -227.9, "LC-ωPBE-D3(BJ)": -240.3, "ωB97M-V in C-PCM": -288.1}, "energy_without_thermal_terms_by_ωB97M-V_kJ_per_mol": -321.2, "centre": "Hf6", "centre's_charge": 1.88, "centre's_neighbours": [{"atoms": "Hf6–N5", "group": "NH₂(Hf), which leaves", "length_ang": 2.295, "bond_order": 0.45, "charge": -1.0, "hydrogen_bonds_accepted": 0}, {"atoms": "Hf6–F7", "group": "F", "length_ang": 2.04, "bond_order": 0.56, "charge": -0.58, "hydrogen_bonds_accepted": 1, "angle_from_the_leaving_atom": 83}, {"atoms": "Hf6–F8", "group": "F", "length_ang": 2.003, "bond_order": 0.67, "charge": -0.58, "hydrogen_bonds_accepted": 0, "angle_from_the_leaving_atom": 174}, {"atoms": "Hf6–F9", "group": "F", "length_ang": 1.994, "bond_order": 0.66, "charge": -0.6, "hydrogen_bonds_accepted": 0, "angle_from_the_leaving_atom": 88}, {"atoms": "Hf6–F10", "group": "F", "length_ang": 1.982, "bond_order": 0.7, "charge": -0.57, "hydrogen_bonds_accepted": 0, "angle_from_the_leaving_atom": 91}, {"atoms": "Hf6–O13", "group": "OH₂", "length_ang": 2.242, "bond_order": 0.37, "charge": -0.73, "hydrogen_bonds_accepted": 0, "angle_from_the_leaving_atom": 90}]}, {"point": "saddle 2", "what": "Between the two ends of its descents, Hf6–N5 breaks.", "unstable_mode_per_cm": "54i", "that_mode_mostly_changes": ["N5–Hf6"], "free_energy_at_25_C_kJ_per_mol": {"ωB97M-V": -171.7, "PBE0-D3(BJ)": -142.2, "r²SCAN-D4": -163.5, "LC-ωPBE-D3(BJ)": -167.4, "ωB97M-V in C-PCM": -206.6}, "energy_without_thermal_terms_by_ωB97M-V_kJ_per_mol": -248.3, "centre": "Hf6", "centre's_charge": 1.95, "centre's_neighbours": [{"atoms": "Hf6–N5", "group": "NH₂(Hf), which leaves", "length_ang": 3.48, "bond_order": 0.05, "charge": -0.97, "hydrogen_bonds_accepted": 0}, {"atoms": "Hf6–F7", "group": "F", "length_ang": 1.995, "bond_order": 0.66, "charge": -0.6, "hydrogen_bonds_accepted": 0, "angle_from_the_leaving_atom": 96}, {"atoms": "Hf6–F8", "group": "F", "length_ang": 1.988, "bond_order": 0.66, "charge": -0.59, "hydrogen_bonds_accepted": 0, "angle_from_the_leaving_atom": 61}, {"atoms": "Hf6–F9", "group": "F", "length_ang": 1.962, "bond_order": 0.73, "charge": -0.56, "hydrogen_bonds_accepted": 0, "angle_from_the_leaving_atom": 169}, {"atoms": "Hf6–F10", "group": "F", "length_ang": 2.041, "bond_order": 0.56, "charge": -0.58, "hydrogen_bonds_accepted": 1, "angle_from_the_leaving_atom": 78}, {"atoms": "Hf6–O13", "group": "OH", "length_ang": 2.041, "bond_order": 0.7, "charge": -0.85, "hydrogen_bonds_accepted": 1, "angle_from_the_leaving_atom": 74}]}, {"point": "the products' complex", "molecules": "HfH₄O₂F₄ + HfH₇NO₄", "free_energy_at_25_C_kJ_per_mol": {"ωB97M-V": -279.6, "PBE0-D3(BJ)": -255.6, "r²SCAN-D4": -276.2, "LC-ωPBE-D3(BJ)": -283.1, "ωB97M-V in C-PCM": -320.2}, "energy_without_thermal_terms_by_ωB97M-V_kJ_per_mol": -351.6, "centre": "Hf6", "centre's_charge": 1.89, "centre's_neighbours": [{"atoms": "Hf6–N5", "group": "NH₃(Hf), which leaves", "length_ang": 6.297, "bond_order": 0, "charge": -0.8, "hydrogen_bonds_accepted": 0}, {"atoms": "Hf6–F7", "group": "F", "length_ang": 1.982, "bond_order": 0.69, "charge": -0.58, "hydrogen_bonds_accepted": 0}, {"atoms": "Hf6–F8", "group": "F", "length_ang": 2.016, "bond_order": 0.6, "charge": -0.58, "hydrogen_bonds_accepted": 1}, {"atoms": "Hf6–F9", "group": "F", "length_ang": 1.997, "bond_order": 0.65, "charge": -0.6, "hydrogen_bonds_accepted": 0}, {"atoms": "Hf6–F10", "group": "F", "length_ang": 1.982, "bond_order": 0.69, "charge": -0.58, "hydrogen_bonds_accepted": 0}, {"atoms": "Hf6–O12", "group": "OH₂", "length_ang": 2.211, "bond_order": 0.41, "charge": -0.73, "hydrogen_bonds_accepted": 0}, {"atoms": "Hf6–O13", "group": "OH₂", "length_ang": 2.229, "bond_order": 0.38, "charge": -0.72, "hydrogen_bonds_accepted": 0}]}], "barrier": {"at_25_C_kJ_per_mol": {"ωB97M-V": 69.9, "PBE0-D3(BJ)": 63.9, "r²SCAN-D4": 64.4, "LC-ωPBE-D3(BJ)": 72.9, "ωB97M-V in C-PCM": 81.5}, "range_over_the_methods_kJ_per_mol": 17.6, "that_range_as_percent_of_ωB97M-V's_barrier": 25, "by_ωB97M-V_it_runs": "from intermediate 1 to saddle 2", "its_parts_by_ωB97M-V_kJ_per_mol": {"energy_in_a_vacuum": 71.4, "the_continuum": 1.5, "zero_point_energy": -3.3, "thermal_enthalpy": -0.7, "minus_T_times_entropy": 1.1}, "the_same_rise_by_the_structures'_B3LYP-D4_kJ_per_mol": 60.8}, "rates": [{"celsius": 25, "barrier_by_ωB97M-V_kJ_per_mol": 69.9, "log10_of_the_rate_per_second_with_1_mol_per_L_of_etchant": {"ωB97M-V": 0.5, "PBE0-D3(BJ)": 1.6, "r²SCAN-D4": 1.5, "LC-ωPBE-D3(BJ)": 0.0, "ωB97M-V in C-PCM": -1.5}}, {"celsius": 80, "barrier_by_ωB97M-V_kJ_per_mol": 70.2, "log10_of_the_rate_per_second_with_1_mol_per_L_of_etchant": {"ωB97M-V": 2.5, "PBE0-D3(BJ)": 3.4, "r²SCAN-D4": 3.3, "LC-ωPBE-D3(BJ)": 2.0, "ωB97M-V in C-PCM": 0.8}}], "net_reaction": {"about": "That bond's reaction with the neutral reagent, between separate molecules in the continuum with no explicit water, each at 1 mol/L but for water, which is pure. Against eight measured equilibria, ωB97M-V's net reactions are 28 kJ/mol (109%) too favourable for the four in which HF replaces a borate's OH, and 6 (47%) off on average for the rest. Against the NBS tables (Wagman et al., J. Phys. Chem. Ref. Data 11, Suppl. 2, 1982), ωB97M-V in SMD hydrates a lone HF 14 kJ/mol (43%) too weakly, and a water 4 kJ/mol (16%) too strongly, which by itself makes the side with HF too high.", "smiles": "F + [OH][Hf]([OH])([OH])[NH][Hf]([F])([F])[F] >> [F][Hf]([F])([F])[F] + [NH2][Hf]([OH])([OH])[OH]", "free_energy_at_25_C_kJ_per_mol": {"ωB97M-V": -99.7, "PBE0-D3(BJ)": -94.6, "r²SCAN-D4": -101.2, "LC-ωPBE-D3(BJ)": -103.4, "CCSD(T)": -96.3, "ωB97M-V in C-PCM": -91.0}, "energy_without_thermal_terms_by_ωB97M-V_kJ_per_mol": -88.9}, "other_saddles_or_held_points": {"about": "These are the structures' own B3LYP-D4 energies, with no thermal terms, above the reactants' complex. None is on the paths above.", "list": [{"between": ["intermediate 1", "a side reaction's product"], "is_a_saddle": true, "energy_kJ_per_mol": 49.0, "changing_bonds_ang": ["O–H 3.45", "O–H 2.54"]}, {"between": ["the reactants' complex", "an intermediate with the bond whole, and a new group other than water on the metal"], "is_a_saddle": true, "energy_kJ_per_mol": 64.7, "changing_bonds_ang": ["Hf–F 2.88"]}]}, "starts_in_the_search": 11690, "series": ["MF₃–NHM(OH)₃, in which what changes is the element M", "HfF₃–NHHf(OH)₃ with each etchant"], "structures_ang": {"the separate cluster": ["O 0.886 1.630 2.138", "Hf 0.074 0.050 1.242", "O 1.370 -1.406 0.851", "O -1.436 -0.748 2.262", "N -0.527 0.659 -0.649", "Hf -0.089 -0.251 -2.394", "F 1.864 -0.244 -2.573", "F -0.951 0.763 -3.823", "F -0.723 -2.101 -2.276", "H 0.662 1.990 3.008", "H 2.325 -1.301 0.741", "H -2.381 -0.569 2.154", "H -1.074 1.528 -0.682"], "the reactants' complex": ["O 1.501 0.780 -1.465", "Hf -0.303 1.395 -0.833", "O 0.540 2.385 0.755", "O -1.482 2.793 -1.583", "N -1.177 0.058 0.707", "Hf 0.179 -1.472 1.762", "F -0.892 -3.022 1.188", "F 1.689 -2.399 2.665", "F -0.855 -1.165 3.423", "F -0.195 -2.354 -2.099", "O -1.138 -0.101 -2.247", "O 1.194 -1.677 -0.185", "O 1.396 0.357 2.086", "H 1.744 0.654 -2.393", "H 0.054 3.020 1.301", "H -1.546 3.169 -2.472", "H -1.604 0.632 1.443", "H -1.948 -0.487 0.305", "H -2.096 -0.143 -2.387", "H -0.774 -1.079 -2.220", "H 1.586 -0.851 -0.558", "H 0.623 -2.042 -0.971", "H 2.363 0.315 2.145", "H 1.140 1.236 1.633"], "saddle 1": ["O -1.705 -2.311 0.987", "Hf -0.300 -0.979 1.118", "O 1.339 -2.374 1.837", "O -0.611 -0.323 2.966", "N -1.341 0.608 -0.035", "Hf -0.419 1.683 -1.823", "F 0.494 2.769 -0.414", "F -0.733 -0.070 -2.748", "F 0.963 2.197 -3.170", "F 2.314 0.145 -1.246", "O 1.434 0.498 1.046", "O -1.976 2.732 -2.389", "O 0.639 -1.619 -0.833", "H -2.112 3.681 -2.259", "H 1.847 -2.122 2.626", "H -0.097 0.319 3.473", "H -1.609 1.343 0.629", "H -2.229 0.210 -0.364", "H 1.921 0.426 0.148", "H 1.170 1.434 1.098", "H 1.976 -2.741 1.201", "H -2.381 -2.974 0.826", "H 1.403 -0.980 -1.095", "H 0.013 -1.552 -1.579"], "intermediate 1": ["O -0.463 1.589 2.395", "Hf 0.188 1.324 0.519", "O 0.541 0.909 -1.720", "O 0.948 3.118 0.044", "N -1.058 -0.527 0.096", "Hf -0.315 -2.635 -0.426", "F 0.412 -1.696 -2.084", "F 0.532 -4.382 -0.916", "F -0.878 -3.204 1.400", "F -2.051 -3.093 -1.268", "O 1.885 0.329 1.053", "O -1.776 2.315 -0.246", "O 1.680 -2.150 0.475", "H -1.256 2.070 2.671", "H 0.568 -0.042 -1.991", "H 0.969 3.589 -0.799", "H -1.679 -0.629 0.907", "H -1.688 -0.293 -0.681", "H 1.291 1.353 -2.144", "H 1.839 -1.176 0.747", "H -2.645 1.969 0.016", "H -1.832 3.281 -0.167", "H 2.772 0.695 0.929", "H 2.016 -2.714 1.189"], "saddle 2": ["O -2.892 -0.836 0.411", "Hf -1.243 -0.635 -0.696", "O 0.661 0.024 -1.774", "O -0.900 1.386 0.206", "N 0.001 -1.697 0.571", "Hf 2.541 0.314 1.841", "F 2.447 -0.398 3.702", "F 3.001 -1.504 1.181", "F 4.110 1.437 2.200", "F 2.456 0.934 -0.101", "O -1.586 -1.985 -2.148", "O -2.284 0.810 -2.244", "O 0.799 1.339 2.124", "H -3.189 -0.302 1.160", "H 1.070 -0.613 -2.381", "H -0.703 2.148 -0.361", "H -0.292 -2.115 1.455", "H 0.953 -2.004 0.373", "H 1.386 0.384 -1.199", "H -2.063 -1.827 -2.974", "H -2.105 0.664 -3.187", "H -2.282 1.773 -2.118", "H 0.343 1.297 2.978", "H -0.231 1.406 0.980"], "the products' complex": ["O 0.904 1.301 -1.511", "Hf -1.015 1.262 -0.732", "O -1.089 -0.757 -0.979", "O -0.575 1.819 1.125", "N -3.256 1.014 0.030", "Hf 2.366 -1.507 1.327", "F 2.033 -2.556 2.975", "F 1.506 0.205 1.954", "F 3.079 -3.061 0.294", "F 4.172 -0.902 1.878", "O -1.789 2.649 -1.945", "O 2.487 -0.463 -0.618", "O 0.309 -2.104 0.711", "H 1.360 2.142 -1.661", "H -1.780 -1.256 -1.436", "H 1.853 0.275 -0.978", "H -3.331 0.337 0.795", "H -3.650 1.893 0.381", "H -2.526 3.250 -1.772", "H 0.158 1.329 1.551", "H 2.869 -0.918 -1.384", "H -3.890 0.690 -0.707", "H 0.060 -3.040 0.679", "H -0.256 -1.604 0.022"]}, "run_times": ["search by a learned potential (OrbMol-v2) plus a model of solvation (24 atoms): 587 s on 32 vCPUs (AMD EPYC).", "convergence of saddles, with the descents to their ends, by B3LYP-D4 in C-PCM water, in PySCF, 6 runs (24 atoms): 850 to 4,029 s each on 8 vCPUs (AMD EPYC, Intel Xeon).", "relaxation of the lowest candidates by B3LYP-D4 in C-PCM water, in PySCF, 5 runs (13 to 24 atoms): 131 to 3,223 s each on 8 vCPUs (AMD EPYC, Intel Xeon).", "search by a learned potential (OrbMol-v2) plus a model of solvation, 7 runs (10 to 24 atoms): 53 to 1,686 s each on 16 vCPUs (AMD EPYC, Intel Xeon).", "vibrations by B3LYP-D4 in C-PCM water, in PySCF, 8 runs (13 to 24 atoms): 249 to 1,690 s each on 16 vCPUs (AMD EPYC, Intel Xeon).", "def2-TZVPD single points in PySCF, in four functionals in SMD water, and in ωB97M-V also in C-PCM and a vacuum, 7 runs (24 atoms): 534 to 935 s each on 8 vCPUs (AMD EPYC, Intel Xeon).", "relaxation of the lowest candidates by B3LYP-D4 in C-PCM water, in PySCF, 9 runs (2 to 11 atoms): 12 to 279 s each on 4 vCPUs (AMD EPYC, Intel Xeon).", "vibrations by B3LYP-D4 in C-PCM water, in PySCF, 6 runs (2 to 11 atoms): 7 to 259 s each on 4 vCPUs (AMD EPYC, Intel Xeon).", "def2-TZVPD single points in PySCF, in four functionals in SMD water, and in ωB97M-V also in C-PCM and a vacuum, 7 runs (2 to 13 atoms): 11 to 465 s each on 4 vCPUs (AMD EPYC, Intel Xeon).", "search by a learned potential (OrbMol-v2) plus a model of solvation, 3 runs (2 to 10 atoms): 11 to 248 s each on 4 vCPUs (AMD EPYC)."]}